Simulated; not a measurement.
{"formula": "Ba3Fe2TiO9", "space_group": "P-3m1", "property": "magnetic ground state among collinear orders", "method": {"name": "r²SCAN+U (U = 2.5 eV on Fe and 1.4 eV on Ti)", "program": "dft", "known_error": "On oxides and halides with a U in our tests, it told rightly whether a magnet has a net moment or is an antiferromagnet in 158 of 184, missed measured ordered moments by 0.3 μB on average, and gave an order to 10 of 11 that really have none. Its competing phases and elements may have used any of our builds. Put on one zero, their energies agreed within 0.13 meV per atom in nine of ten, but about one magnetic run in fifty ended in another state."}, "notes": ["The moments are spins alone, and a site's is that within a sphere whose radius is about 0.4 of its atom's shortest bond.", "A label such as Fe1 counts that element's sites, in the structure's order.", "In our tests on oxides, the gap in r²SCAN with a U missed measured ones by 0.5 eV on average, and was about as often too wide as too narrow."], "caution": "Some of these results are doubtful; see the notes after them.", "values": {"magnetic_order": "ferrimagnetic", "kind_of_order_is_decided_in_this_method": true, "net_moment_μB_per_formula_unit": 3.0, "magnetisation_T": 0.18, "site_moments_μB": {"Fe1": 3.87, "Fe2": -4.03, "Fe3": 2.91, "Ti": -0.03, "O1": 0.1, "O2": -0.09, "O3": -0.03}, "list_of_orders": [{"order": "the ground state's order (spins opposed in none of the Fe1–Fe3 pairs at 3.94 Å and all of the Fe2–Fe3 pairs at 5.81 Å)", "energy_meV_per_magnetic_atom": -1.6}, {"order": "parallel spins", "energy_meV_per_magnetic_atom": 0}, {"order": "spins opposed in 1/6 of the Fe1–Fe3 pairs at 3.94 Å and 1/3 of the Fe2–Fe3 pairs at 5.81 Å", "energy_meV_per_magnetic_atom": 6.8}, {"order": "spins opposed in all of the Fe1–Fe3 pairs at 3.94 Å and all of the Fe2–Fe3 pairs at 5.81 Å", "energy_meV_per_magnetic_atom": 72}]}, "structure": {"cell": {"a": 5.699, "c": 13.916}, "sites": [["Ba", "2c", 0, 0, 0.2451], ["Ba", "2d", "1/3", "2/3", 0.0888], ["Ba", "2d", "1/3", "2/3", 0.4049], ["Fe", "1a", 0, 0, 0], ["Fe", "1b", 0, 0, 0.5], ["Fe", "2d", "1/3", "2/3", 0.8442], ["Ti", "2d", "1/3", "2/3", 0.6506], ["O", "6i", 0.1709, 0.8291, 0.9185], ["O", "6i", 0.1684, 0.8316, 0.5841], ["O", "6i", 0.4801, 0.5199, 0.7571]], "relaxed_in": "r²SCAN+U (U = 2.5 eV on Fe and 1.4 eV on Ti)", "starting_structure": "a calculated one from the Materials Project"}, "ground_state": {"method": "r²SCAN+U", "program": "dft", "energy_above_hull_meV_per_atom": 15}, "notes_on_the_results": {"notes": ["By their coarse meshes of k-points, the list's energies can be several meV off.", "Another structure of this formula, one from the Materials Project in space group P6_3mc, lies 5 meV per atom below the crystal.", "Spins are parallel out to 5.70 Å, and opposed in all of the Fe2–Fe3 pairs at 5.81 Å and in none of the Fe1–Fe3 pairs at 6.93 Å. The pairs that O bridges at over 140° are Fe–O–Fe at 3.94 Å (179°), all parallel.", "This is the lowest state found from 20 collinear starts. The list's distances and energies, per Fe, are from rougher runs with fewer k-points, on the structure relaxed from parallel spins. With the full k-points, and relaxed only where that promised a gain, this state lies 1.5 meV per Fe below parallel spins. Relaxing this order promised next to no gain, so its structure is the one to which the parallel start relaxed. The list leaves out further states, from +14.3 up."]}}